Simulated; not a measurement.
{"formula": "Sr3ZnRhO6", "space_group": "R-3c", "property": "effective masses", "method": {"name": "HSE06 without spin–orbit coupling or phonons, as the bare bands' conductivity masses, averaged over each edge's carriers at 300 K", "program": "dft"}, "notes": ["Coordinates of k are in the reciprocal axes of the conventional cell.", "The remaining notes are on the crystal's structure and ground state.", "Without a U, r²SCAN can turn an insulating oxide or halide with moments into a metal.", "r²SCAN can give a metal moments that are too large, or that the real one lacks, and can choose the wrong order."], "caution": "Some of these results are doubtful; see the notes after them.", "values": {"electron_mass_mₑ": 4.5, "electron_mass_in_the_lightest_direction_mₑ": 4.1, "electron_mass_in_the_heaviest_direction_mₑ": 5.4, "electron_density_of_states_mass_mₑ": 4.8, "effective_density_of_conduction_states_at_300_K_per_cm3": 2.6e+20, "hole_mass_mₑ": 2.2, "hole_mass_in_the_lightest_direction_mₑ": 1.2, "hole_mass_in_the_heaviest_direction_mₑ": 4.0, "hole_density_of_states_mass_mₑ": 1.7, "effective_density_of_valence_states_at_300_K_per_cm3": 5.5e+19}, "structure": {"cell": {"a": 9.604, "c": 11.096}, "sites": [["Sr", "18e", 0.3652, 0, 0.25], ["Zn", "6a", 0, 0, 0.25], ["Rh", "6b", 0, 0, 0], ["O", "36f", 0.0202, 0.1724, 0.3873]], "relaxed_in": "r²SCAN", "starting_structure": "a measured one from the Crystallography Open Database"}, "ground_state": {"method": "r²SCAN", "program": "dft", "energy_above_hull_meV_per_atom": 0, "magnetic_order": "ferromagnetic"}, "notes_on_the_results": {"notes": ["Electrons at 300 K, from the DFT code's levels in HSE06, without spin–orbit coupling, which isn't set up here for magnets. The sums are on a k-mesh of 1,000 points, which is filled where there are carriers. HSE06's levels were found at 850 distinct points, and give a gap of 1.34 eV. The electrons lie in two valleys near k = (0.24, 0.02, 0.64).", "Over all their valleys, the conductivity mass is 4.13 mₑ in the ab plane and 5.37 along c, with a harmonic mean of 4.47. The density-of-states mass is 4.77 mₑ, and so the complexity factor is 1.1, which is that mass over the conductivity mass's harmonic mean in all three directions, both unrounded, to the power 3/2. Somewhere among the calculated states within 0.1 eV of the edge, the band meets the next of its spin.", "The electrons' edge is of the minority spin. The density-of-states mass is that of one band with both spins which would hold as many carriers. The masses are averaged over any magnetic domains, with the moments held in their order, which a real crystal may have lost at 300 K.", "Holes at 300 K, from the DFT code's levels in HSE06, without spin–orbit coupling, which isn't set up here for magnets. The sums are on a k-mesh of 1,728 points, which is filled where there are carriers. HSE06's levels were found at 1,458 distinct points, and give a gap of 1.34 eV. Of the holes, 82% lie in one valley at Γ and 18% in one valley at the zone-boundary point k = (0.5, 0.5, 0), 0.06 eV further from the gap.", "Over all their valleys, the conductivity mass is 4.01 mₑ in the ab plane and 1.18 along c, with a harmonic mean of 2.23. The density-of-states mass is 1.68 mₑ, and so the complexity factor is 0.7, which is that mass over the conductivity mass's harmonic mean in all three directions, both unrounded, to the power 3/2. Among the calculated states within 0.1 eV of the edge and the valleys within 0.2 eV, the next band of its spin lies at least 0.13 eV lower at the same wavevector.", "HSE06 can misplace one valley against another by 0.1 eV. The assured values, the least that are left with any one moved that far, though none beyond 0.2 eV is moved towards the edge, are 1.48 mₑ for the density-of-states mass and 0.6 for the complexity factor. With such a move either way, of the farther valleys too, or with none, the conductivity mass is estimated at 1.01 to 3.84 mₑ in whichever direction is then lightest, and 4.01 to 4.21 in the heaviest.", "The holes' edge is of the minority spin. The density-of-states mass is that of one band with both spins which would hold as many carriers. The masses are averaged over any magnetic domains, with the moments held in their order, which a real crystal may have lost at 300 K.", "HSE06 can hold up moments and open a false gap in a compound of a 4d or 5d metal that is really a metal, as many ruthenates and molybdates are.", "Real carriers in bands so narrow often hop as small polarons, which are left out.", "The remaining notes are on the crystal's structure and ground state.", "The Rh ions lie on a symmetry axis and, by a rough count from the net moment, may have their d level partly filled. Uniform strains that split it led to no clearly lower state, but no run started from a Jahn–Teller distortion that alternates from ion to ion. So r²SCAN could have missed a gap that needs such a distortion, or an order of the orbitals or charges.", "The ground state's Fermi level lies about 0.3 eV below a gap of about 2.6 eV, with 2 holes between them for every 22 atoms.", "The ground state leaves out spin–orbit coupling, which is strong on Rh, and can change or remove the moments, and with them the order and any gap."], "on_the_method": {"known_error": "We have no test on magnets or on bands so narrow, and in our tests on 15 crystals without moments and with gaps over 1 eV, HSE06's electron masses were typically 10% from the measured ones, while holes' are less sure."}}, "run_times": {"this_property": ["HSE06 single point with band energies, 297 runs (22 atoms, 54 k-points, spin-polarised): from 5.8 min (bands at 7 k-points) to 22 min (bands at 8 k-points) on 16 vCPUs, summing to 70 h.", "PBEsol+U single point, 6 runs (22 atoms, 3×3×3 k-mesh, spin-polarised): 13 to 40 s each on 4 vCPUs (AMD EPYC), summing to 2.9 min.", "PBEsol+U single point, 2 runs (22 atoms, 3×3×3 k-mesh, spin-polarised): 35 to 40 s each on 16 vCPUs (AMD EPYC).", "PBEsol+U search for the lowest filling of the orbitals (22 atoms, 3×3×3 k-mesh, spin-polarised, light settings): 2.5 min on 4 vCPUs (AMD EPYC).", "Together these used 1114 vCPU-hours."]}}